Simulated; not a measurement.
{"formula": "MgInSn4", "space_group": "C2/m", "property": "orbital make-up of the electronic states", "method": {"name": "r²SCAN, with Löwdin's projections of the states", "program": "our DFT code", "known_error": "In our tests on 61 crystals, our DFT code and VASP agreed within 0.05 eV on a centre and 1 point on a share nine times in ten, but another choice of orbitals often changes a share by 10 to 60% of itself, and typically moves a centre by 0.1 eV, or by 0.3 for an early metal's d and 0.7 for a metal's p."}, "notes": ["Our DFT code projects the states on free atoms' orbitals, made orthogonal by Löwdin's method, and our own script averages over energy, so counts and shares are approximate.", "A shell's centre is the mean energy of the middle 80% of its filled states, over all its element's atoms, and its marks are the means around their 10% and 90% points. Its count includes its share of the bonds, so a formally empty shell has one too.", "Energies are from the Fermi level, and states are counted down to −17 eV. A shell may have gaps between its marks, so its centre is a mean and needn't be a level. Weight in a distant band can pull a mark far out, and the centre too.", "Densities of states are of both spins, and are converged to about 5%, except beside narrow peaks and in dips. Those at the Fermi level are averaged over about 0.1 eV, so beside a steep edge they take in its tail.", "The rest of the states lies in shells that aren't named, such as most elements' outer s, or in no orbital, as between the atoms. Most metals' empty p shells aren't projected on, so their neighbours' counts and shares take in part of that weight.", "These states are calculated without spin–orbit coupling, which would split In 5p and Sn 5p.", "The remaining notes are on the crystal's structure and ground state.", "r²SCAN puts grey tin, the reference for Sn, about 0.1 eV per atom too far below white tin, the metal (against the real difference in Mehl et al., arXiv:2010.07168). So a metal's formation energy can be about 0.1 eV too high for each Sn atom, as our fit to measured intermetallics also finds, with a wide scatter. That changes its energy above the hull only where elemental Sn is a competing phase."], "structure": {"cell": {"a": 6.917, "b": 12.065, "c": 4.262, "beta": 116.64}, "sites": [["Mg", "2a", 0, 0, 0], ["In", "2d", 0, 0.5, 0.5], ["Sn", "8j", 0.2483, 0.1603, 0.7466]], "relaxed_in": "r²SCAN", "starting_structure": "a calculated one from the Alexandria database"}, "values": {"filled_shells": {"In 5s": {"electrons_per_atom": 1.4, "centre_eV": -5.12, "lower_mark_eV": -9.0, "upper_mark_eV": -1.4}, "In 5p": {"electrons_per_atom": 2.0, "centre_eV": -3.83, "lower_mark_eV": -8.9, "upper_mark_eV": -0.7}, "Sn 5s": {"electrons_per_atom": 1.6, "centre_eV": -6.94, "lower_mark_eV": -9.9, "upper_mark_eV": -2.3}, "Sn 5p": {"electrons_per_atom": 2.6, "centre_eV": -2.99, "lower_mark_eV": -7.6, "upper_mark_eV": -0.6}}, "states_at_the_fermi_level_per_eV_per_atom": 0.46, "mean_states_per_eV_per_atom_in_ranges_from_the_fermi_level": {"−1.5 to 0 eV": 0.46, "−0.3 to 0 eV": 0.44, "0 to 0.3 eV": 0.49, "0 to 1.5 eV": 0.47}, "shares_at_the_fermi_level_percent": {"Sn 5p": 67, "Sn 5s": 11, "In 5p": 10, "In 5s": 4, "the rest": 8}, "states_at_the_fermi_level_per_eV_per_atom_of_its_element": {"In 5s": 0.11, "In 5p": 0.29, "Sn 5s": 0.078, "Sn 5p": 0.46}}, "ground_state": {"method": "r²SCAN", "program": "our DFT code", "energy_above_hull_meV_per_atom": 134, "magnetic_order": "none"}, "notes_on_the_results": {"notes": ["Within 1.5 eV of the Fermi level the density of states, per eV and atom and averaged over about 0.1 eV, is highest (0.52) at the lower end of that range. Within 1.5 eV of the Fermi level it is lowest (0.42) at −0.45 eV."]}, "run_times": {"this_property": ["Our DFT code, r²SCAN single point with density of states (6 atoms, 9×9×9 k-mesh, 17×17×17 k-mesh for the density of states): 37 s on 16 vCPUs (AMD EPYC)."]}}